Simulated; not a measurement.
{"material": "amorphous SiO₂/largely crystalline HfO₂ with an oxide layer of 50% B and 50% Sr", "family": "dipole layers between amorphous silica and largely crystalline hafnia", "design": {"dopant": "B", "codopant": "Sr", "share": 50}, "added_cations_1e14_per_cm2": {"B": 3.63, "Sr": 3.63}, "method": "Learned potentials made this structure. NEP89 quenched the two films, and PET-MAD relaxed them, and then, with every mass set to 25 u, melted the middle of the stack at 5000 K, held it at 3200 K for 4.5 ps, cooled it to 1400 K in 9 ps and then to 100 K, and relaxed it. r²SCAN at 500 eV (PAW, Γ point, dipole correction) then relaxed it for up to 12 steps, towards 0.12 eV/Å. Atoms tagged 0 stayed where the potentials put them, and those tagged 2 moved as one body. The undoped stacks' and crystalline oxides' values were calculated beforehand in the DFT code, with the same PAW files. A threshold shift is the vacuum step of a blank, which is the same stack with a layer of HfO₂, less this stack's.", "check_against_measurements": "This method missed its check: for six elements, differences between mean shifts were 0.32 V off, where 0.25 was allowed and predicting no change gives 0.44. That supports a large change's direction, and not its size. The other quantities are unchecked. No measured shift was compared for B. Measured with Sr alone, in other stacks: the most negative of five caps of unknown dose (Kirsch et al., Applied Physics Letters, 2008), whose shifts were 0.25 to 0.6 V in size (Sivasubramani et al., VLSI Symposium 2007).", "limits": "There is no silicon channel, gate metal or fixed charge, and the layer was put at the interface by hand. The potentials have no explicit long-range electrostatics. PET-MAD's energies favour large dipoles more than r²SCAN's do, so it probably exaggerates differences between layers. The slab's free faces can set its gap. The melt's height is fixed by an assumed volume for each oxide, which the added thickness mostly repeats.", "note": "This is one small glass. Its step scatters from glass to glass by 0.6 to 1.2 V, depending on the layer, so only the mean of many is a prediction. A state's shares are as the DFT code divides it among the atoms, and another division would give other shares.", "zero_of_the_shifts": "The blank only adds HfO₂ to HfO₂, which should shift nothing, yet its vacuum step lies 0.26 ± 0.05 V from that of the stack with no layer, for an unknown cause. So the zero of these shifts is unsure by about that much, and those from the blank were mostly more negative than the measured ones.", "threshold_shift_of_all_cells_V": {"mean": -0.779, "standard_error": 0.09, "cells": 127, "mean_from_the_stack_with_no_layer": -0.516}, "r2SCAN": {"vacuum_step_hafnia_less_silica_eV": -2.068, "slab_gap_eV": 3.467, "highest_filled_state_shares": {"O": 0.94, "Si": 0.02, "Hf": 0.01, "Sr": 0.02, "B": 0.0}, "lowest_empty_state_shares": {"O": 0.4, "Si": 0.0, "Hf": 0.6, "Sr": 0.0, "B": 0.0}, "threshold_shift_V": 0.141, "largest_force_left_eV_per_angstrom": 0.102, "dopants": {"B": {"effective_coordination_number": 2.93, "oxygen_bond_angstrom": 1.371, "share_of_its_oxygens_on_Si": 0.17, "share_of_its_oxygens_on_Hf": 0.83}, "Sr": {"effective_coordination_number": 5.61, "oxygen_bond_angstrom": 2.573, "share_of_its_oxygens_on_Si": 0.75, "share_of_its_oxygens_on_Hf": 0.55}}, "Si_O_Si_bridges": 42, "oxygens_on_one_Si": 13, "O_O_bonds": 0}, "structure_from_the_learned_potentials": {"cell_angstrom": [10.5, 10.5, 29.0], "elements": "O O O O Si O O Si Si Si O O Si O O O O Si Si O O O O O Si Si O Si O O O O O Si Si Si O Si Si Si Si O O O O O O Si O O O O O O O O O O Si Si Si O O Si O O Si O O O Si O O O O O Hf O O Hf O O O O Hf O O O O O O O Hf O Hf O Hf O O Hf O O Hf Hf Hf Hf O Hf Hf O O Hf O O Hf O O O O O O Hf Hf O Hf O O O O O Hf Hf Hf O O Hf O Hf O O Hf O O O Sr Sr O O Sr O O B O O O O B B O O Sr B", "tags": "101101000001100010010001011001010111111110001101100101011110111010010001211112222122122111112211122211121112211212122121211121121212222212211222111111111111111111", "positions_angstrom": [[2.392, 6.228, 10.605], [8.428, 9.501, 7.498], [1.21, 2.591, 9.723], [9.48, 8.898, 17.416], [6.46, 1.243, 6.022], [0.246, 7.002, 13.252], [7.334, 5.438, 5.739], [0.918, 10.482, 6.536], [5.293, 10.36, 8.267], [8.407, 6.592, 6.197], [3.147, 2.494, 6.105], [6.936, 5.876, 13.392], [5.863, 8.822, 10.5], [2.041, 4.934, 6.075], [6.105, 4.55, 7.989], [6.341, 0.931, 7.614], [5.271, 10.231, 9.866], [0.314, 2.493, 8.349], [7.405, 8.448, 8.194], [1.932, 8.616, 9.784], [0.814, 1.424, 7.259], [8.409, 8.034, 5.367], [5.873, 8.886, 7.805], [4.669, 5.241, 10.096], [0.693, 5.272, 6.943], [4.549, 8.762, 13.015], [5.184, 1.522, 11.969], [3.574, 0.929, 6.15], [9.287, 2.164, 8.742], [5.415, 2.74, 9.714], [3.861, 0.274, 7.626], [3.666, 10.147, 13.09], [2.281, 0.068, 5.638], [0.435, 9.163, 9.281], [9.843, 7.989, 14.117], [8.984, 2.291, 16.58], [4.48, 5.392, 12.406], [1.388, 7.028, 9.588], [9.175, 1.288, 10.16], [5.88, 4.742, 12.948], [3.764, 1.218, 12.705], [7.872, 6.982, 7.689], [10.147, 10.115, 5.588], [5.003, 0.852, 5.352], [5.891, 9.042, 12.097], [10.313, 7.672, 9.66], [0.218, 3.897, 7.608], [6.237, 2.348, 11.05], [2.418, 1.706, 11.918], [9.927, 5.966, 6.172], [1.153, 6.205, 8.171], [4.872, 7.594, 10.232], [7.592, 0.254, 5.362], [0.198, 9.255, 14.783], [3.555, 4.084, 8.116], [7.629, 1.455, 10.737], [3.624, 7.598, 12.385], [5.393, 3.777, 14.172], [1.09, 2.574, 11.383], [6.264, 4.364, 6.357], [4.03, 6.439, 11.07], [9.932, 10.346, 9.834], [6.657, 3.698, 11.888], [4.898, 4.13, 9.029], [10.089, 1.752, 11.487], [6.743, 2.852, 5.907], [3.355, 4.049, 6.49], [0.918, 3.875, 12.267], [0.94, 9.397, 7.74], [4.732, 4.597, 5.802], [8.635, 9.6, 5.889], [7.335, 8.567, 9.825], [4.517, 9.473, 21.833], [8.494, 8.758, 13.514], [3.232, 0.673, 20.027], [3.953, 2.314, 17.336], [0.601, 10.158, 16.535], [7.286, 0.727, 23.592], [1.988, 9.471, 21.626], [0.746, 2.473, 23.215], [7.286, 7.729, 23.604], [5.774, 3.722, 19.547], [7.286, 4.222, 23.598], [4.843, 4.227, 23.641], [2.546, 9.373, 19.12], [4.842, 7.721, 23.644], [4.521, 2.475, 21.828], [3.229, 3.903, 15.176], [5.771, 1.103, 19.63], [3.466, 4.57, 19.975], [8.863, 7.612, 20.028], [8.628, 3.933, 19.955], [5.991, 2.474, 23.221], [9.764, 9.473, 21.835], [2.079, 3.087, 16.7], [7.301, 9.048, 16.225], [4.022, 2.456, 19.273], [4.844, 0.726, 23.644], [7.237, 5.982, 21.643], [5.99, 9.473, 23.224], [9.336, 0.724, 16.336], [10.055, 5.89, 17.478], [5.956, 9.493, 19.675], [0.741, 5.974, 23.217], [0.184, 2.724, 19.576], [9.699, 9.403, 19.397], [0.731, 0.044, 18.783], [3.403, 7.723, 22.112], [5.985, 5.974, 23.224], [0.402, 4.728, 19.81], [6.546, 6.271, 16.108], [8.65, 7.725, 22.126], [0.888, 7.919, 19.355], [7.236, 9.475, 21.639], [7.264, 2.391, 19.42], [4.52, 5.976, 21.824], [10.098, 4.227, 23.646], [10.197, 2.854, 17.621], [2.039, 7.727, 23.59], [9.027, 6.985, 15.133], [9.766, 5.977, 21.831], [5.35, 5.787, 19.733], [1.907, 6.101, 19.474], [8.968, 0.951, 19.988], [3.406, 4.225, 22.109], [7.163, 5.812, 18.406], [7.65, 2.409, 17.502], [1.993, 2.476, 21.626], [3.321, 7.518, 19.977], [2.039, 4.22, 23.584], [9.06, 5.809, 19.142], [3.408, 0.724, 22.11], [8.654, 4.226, 22.124], [10.099, 0.725, 23.644], [9.768, 2.477, 21.832], [0.744, 9.471, 23.216], [5.942, 7.623, 20.126], [8.656, 0.725, 22.121], [2.039, 0.722, 23.58], [1.968, 2.728, 18.789], [7.108, 7.568, 14.725], [1.99, 5.98, 21.631], [10.097, 7.722, 23.648], [7.241, 2.479, 21.637], [4.29, 10.362, 16.123], [9.07, 0.612, 13.844], [0.716, 4.662, 15.702], [3.944, 1.888, 14.194], [2.172, 5.646, 13.511], [5.17, 8.487, 14.48], [4.915, 6.018, 17.836], [8.103, 9.181, 17.271], [7.641, 9.587, 18.548], [1.873, 5.32, 17.585], [8.868, 2.867, 15.094], [1.573, 1.334, 15.995], [4.201, 3.225, 14.544], [6.203, 6.037, 17.357], [4.501, 9.465, 18.413], [2.297, 9.265, 17.124], [9.374, 4.849, 13.869], [0.662, 5.35, 16.87]]}, "structure_after_r2SCAN": {"cell_angstrom": [10.5, 10.5, 29.0], "elements": "O O O O Si O O Si Si Si O O Si O O O O Si Si O O O O O Si Si O Si O O O O O Si Si Si O Si Si Si Si O O O O O O Si O O O O O O O O O O Si Si Si O O Si O O Si O O O Si O O O O O Hf O O Hf O O O O Hf O O O O O O O Hf O Hf O Hf O O Hf O O Hf Hf Hf Hf O Hf Hf O O Hf O O Hf O O O O O O Hf Hf O Hf O O O O O Hf Hf Hf O O Hf O Hf O O Hf O O O Sr Sr O O Sr O O B O O O O B B O O Sr B", "tags": "101101000001100010010001011001010111111110001101100101011110111010010001211112222122122111112211122211121112211212122121211121121212222212211222111111111111111111", "positions_angstrom": [[2.314, 6.151, 10.544], [8.428, 9.501, 7.498], [1.202, 2.579, 9.711], [9.187, 8.818, 17.089], [6.46, 1.243, 6.022], [0.053, 6.923, 12.98], [7.334, 5.438, 5.739], [0.918, 10.482, 6.536], [5.293, 10.36, 8.267], [8.407, 6.592, 6.197], [3.147, 2.494, 6.105], [6.742, 5.856, 13.174], [5.795, 8.762, 10.463], [2.041, 4.934, 6.075], [6.105, 4.55, 7.989], [6.341, 0.931, 7.614], [5.256, 10.207, 9.863], [0.314, 2.493, 8.349], [7.405, 8.448, 8.194], [1.866, 8.597, 9.824], [0.814, 1.424, 7.259], [8.409, 8.034, 5.367], [5.873, 8.886, 7.805], [4.692, 5.231, 10.101], [0.693, 5.272, 6.943], [4.365, 8.707, 12.914], [5.113, 1.437, 11.907], [3.574, 0.929, 6.15], [9.287, 2.164, 8.742], [5.367, 2.702, 9.67], [3.861, 0.274, 7.626], [3.507, 10.1, 12.96], [2.281, 0.068, 5.638], [0.394, 9.145, 9.262], [9.636, 7.916, 13.815], [8.642, 2.202, 16.265], [4.275, 5.295, 12.36], [1.326, 7.018, 9.58], [9.137, 1.263, 10.12], [5.701, 4.675, 12.858], [3.681, 1.174, 12.629], [7.872, 6.982, 7.689], [10.147, 10.115, 5.588], [5.003, 0.852, 5.352], [5.768, 8.952, 12.077], [10.251, 7.658, 9.602], [0.218, 3.897, 7.608], [6.166, 2.278, 11.002], [2.351, 1.724, 11.888], [9.927, 5.966, 6.172], [1.153, 6.205, 8.171], [4.762, 7.576, 10.182], [7.592, 0.254, 5.362], [-0.037, 9.199, 14.478], [3.555, 4.084, 8.116], [7.584, 1.409, 10.713], [3.471, 7.535, 12.29], [5.262, 3.746, 14.126], [1.024, 2.565, 11.352], [6.264, 4.364, 6.357], [3.927, 6.392, 11.021], [9.886, 10.318, 9.815], [6.542, 3.623, 11.859], [4.898, 4.13, 9.029], [10.035, 1.731, 11.446], [6.743, 2.852, 5.907], [3.355, 4.049, 6.49], [0.798, 3.877, 12.197], [0.94, 9.397, 7.74], [4.732, 4.597, 5.802], [8.635, 9.6, 5.889], [7.291, 8.524, 9.831], [4.151, 9.288, 21.505], [8.298, 8.668, 13.19], [2.889, 0.494, 19.708], [3.649, 2.155, 17.055], [0.297, 10.084, 16.227], [6.92, 0.542, 23.265], [1.622, 9.286, 21.299], [0.38, 2.288, 22.887], [6.92, 7.544, 23.277], [5.411, 3.565, 19.239], [6.92, 4.037, 23.271], [4.476, 4.042, 23.314], [2.211, 9.204, 18.8], [4.476, 7.536, 23.316], [4.155, 2.29, 21.5], [3.024, 3.815, 14.983], [5.433, 0.922, 19.301], [3.094, 4.402, 19.648], [8.536, 7.431, 19.7], [8.265, 3.754, 19.644], [5.625, 2.289, 22.894], [9.398, 9.288, 21.508], [1.78, 2.978, 16.397], [7.06, 9.085, 15.856], [3.665, 2.292, 18.978], [4.478, 0.541, 23.316], [6.871, 5.797, 21.316], [5.623, 9.288, 22.897], [9.037, 0.647, 16.022], [9.748, 5.745, 17.209], [5.642, 9.31, 19.366], [0.375, 5.789, 22.89], [-0.16, 2.532, 19.258], [9.375, 9.236, 19.078], [0.399, -0.084, 18.499], [3.037, 7.538, 21.785], [5.619, 5.789, 22.897], [0.052, 4.537, 19.509], [6.312, 6.284, 15.841], [8.284, 7.54, 21.798], [0.56, 7.784, 19.037], [6.87, 9.29, 21.312], [6.895, 2.24, 19.089], [4.154, 5.79, 21.497], [9.732, 4.042, 23.318], [9.832, 2.75, 17.333], [1.673, 7.542, 23.263], [8.814, 6.94, 14.857], [9.4, 5.792, 21.504], [4.952, 5.64, 19.38], [1.518, 5.931, 19.166], [8.602, 0.775, 19.664], [3.04, 4.04, 21.782], [6.81, 5.633, 18.105], [7.293, 2.28, 17.173], [1.626, 2.291, 21.299], [2.992, 7.295, 19.647], [1.673, 4.035, 23.256], [8.689, 5.621, 18.826], [3.042, 0.539, 21.782], [8.288, 4.041, 21.797], [9.733, 0.54, 23.316], [9.402, 2.292, 21.504], [0.378, 9.286, 22.889], [5.608, 7.442, 19.827], [8.29, 0.54, 21.794], [1.673, 0.536, 23.253], [1.627, 2.558, 18.467], [6.907, 7.544, 14.428], [1.624, 5.795, 21.303], [9.731, 7.537, 23.321], [6.875, 2.294, 21.31], [4.042, 10.258, 15.902], [8.764, 0.551, 13.543], [0.406, 4.529, 15.398], [3.89, 1.802, 14.129], [2.003, 5.632, 13.433], [4.908, 8.408, 14.39], [4.588, 5.884, 17.465], [7.818, 9.116, 16.939], [7.309, 9.399, 18.225], [1.55, 5.15, 17.285], [8.542, 2.803, 14.791], [1.262, 1.25, 15.668], [4.073, 3.163, 14.45], [5.894, 5.935, 17.036], [4.171, 9.258, 18.141], [1.976, 9.163, 16.823], [9.153, 4.772, 13.532], [0.337, 5.197, 16.574]]}, "run_times": ["melt and quench of 2 cells with the learned potential PET-MAD, 64 runs (162 atoms): 2,868 to 6,389 s each on 4 vCPUs (AMD EPYC).", "r²SCAN relaxation, 128 runs (162 atoms): 114 to 1,656 s each on 16 vCPUs (AMD EPYC, Intel Xeon).", "HSE06 single point, 4 runs (162 atoms): 556 to 766 s each on 16 vCPUs (AMD EPYC, Intel Xeon)."]}